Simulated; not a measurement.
{"formula": "NdHo3S6", "space_group": "P2_1/m", "property": "dielectric response", "method": {"name": "r²SCAN perturbation theory, at 0 K", "program": "our DFT code", "known_error": "In our tests against measurements, in r²SCAN, electronic permittivities of main-group and closed-shell compounds were typically 4% too high (65 crystals), and static ones under 20 were 4% off (85, mostly measured at room temperature), but no tested crystal had 4f in the core without being an oxide."}, "notes": ["In our tests on crystals that have gaps under 1.5 eV and no Pb or Bi, the electronic permittivity was up to 40% off.", "The indices and the reflectance, at normal incidence, hold well below the gap and above the vibrations, and the polarisability is by Clausius and Mossotti's relation. A single permittivity is a mean over directions, and the single index and the reflectance follow from the mean electronic permittivity. The principal indices are listed lowest first, and the birefringence is their spread.", "Tensors have x along a and y in the plane of a and b, and a Born tensor is that of the atom at its site's listed position, with a row for each direction of the field. An element's sites are numbered in the structure's order.", "The listed frequencies are harmonic, at Γ and transverse, with each degenerate set given once. Stability away from Γ wasn't calculated.", "The remaining notes are on the crystal's structure and ground state.", "Nd and Ho are calculated as trivalent, with their 4f electrons held in the core, so those moments and levels are left out. Their PAW files are pslibrary's, regenerated with an added f projector that was set by agreement with VASP.", "The gap in r²SCAN is typically 20 to 30% too narrow, by our tests."], "caution": "Some of these results are doubtful; see the notes after them.", "values": {"static_permittivity": 15.6, "electronic_permittivity": 6.36, "ionic_permittivity": 9.26, "refractive_index": 2.52, "principal_refractive_indices": [2.495, 2.534, 2.538], "birefringence": 0.043, "reflectance_below_the_gap": 0.187, "electronic_polarisability_Å3_per_formula_unit": 35.8, "static_permittivity_tensor": [[14.4, 0, 0.2], [0, 17.1, 0], [0.2, 0, 15.5]], "electronic_permittivity_tensor": [[6.24, 0, -0.06], [0, 6.42, 0], [-0.06, 0, 6.42]], "born_charges_e": [{"site": "Nd", "mean": 3.89, "tensor": [[3.75, 0, -0.17], [0, 4.04, 0], [-0.34, 0, 3.87]]}, {"site": "Ho1", "mean": 3.93, "tensor": [[3.91, 0, -0.28], [0, 4.34, 0], [-0.09, 0, 3.55]]}, {"site": "Ho2", "mean": 3.97, "tensor": [[3.11, 0, 0.35], [0, 4.21, 0], [0.11, 0, 4.6]]}, {"site": "Ho3", "mean": 3.76, "tensor": [[3.91, 0, 0.1], [0, 3.62, 0], [0.41, 0, 3.74]]}, {"site": "S1", "mean": -2.54, "tensor": [[-2.32, 0, -0.32], [0, -2.98, 0], [-0.34, 0, -2.31]]}, {"site": "S2", "mean": -2.71, "tensor": [[-3.21, 0, -0.05], [0, -2.4, 0], [-0.03, 0, -2.51]]}, {"site": "S3", "mean": -2.49, "tensor": [[-2.58, 0, 0.41], [0, -2.31, 0], [0.25, 0, -2.58]]}, {"site": "S4", "mean": -2.62, "tensor": [[-2.76, 0, -0.44], [0, -3.03, 0], [-0.22, 0, -2.08]]}, {"site": "S5", "mean": -2.56, "tensor": [[-1.86, 0, 0.21], [0, -2.56, 0], [0.24, 0, -3.27]]}, {"site": "S6", "mean": -2.63, "tensor": [[-1.95, 0, 0.19], [0, -2.93, 0], [0, 0, -3.0]]}], "infrared_active_frequencies_cm-1": [42, 59, 65, 70, 75, 97, 118, 126, 134, 178, 181, 185, 186, 202, 203, 208, 220, 226, 228, 232, 248, 252, 280, 287, 298, 308, 335], "permittivity_that_each_adds": [0.0, 0.0, 0.03, 0.0, 0.0, 0.03, 0.16, 0.01, 0.09, 1.21, 1.58, 1.82, 1.5, 0.44, 0.05, 0.9, 0.07, 0.66, 0.01, 0.36, 0.09, 0.08, 0.0, 0.01, 0.01, 0.07, 0.08], "other_optical_frequencies_cm-1": [61, 61, 67, 71, 71, 79, 82, 101, 114, 125, 127, 152, 174, 198, 200, 214, 215, 217, 221, 227, 235, 245, 247, 250, 255, 265, 294, 305, 336, 347], "highest_polar_longitudinal_frequency_cm-1": 353}, "structure": {"cell": {"a": 11.026, "b": 3.967, "c": 11.301, "beta": 108.79}, "sites": [["Nd", "2e", 0.0488, 0.25, 0.1946], ["Ho", "2e", 0.1614, 0.25, 0.5866], ["Ho", "2e", 0.4405, 0.25, 0.3326], ["Ho", "2e", 0.6802, 0.25, 0.0021], ["S", "2e", 0.1178, 0.25, 0.9633], ["S", "2e", 0.3949, 0.25, 0.5589], ["S", "2e", 0.4777, 0.25, 0.1118], ["S", "2e", 0.7354, 0.25, 0.7724], ["S", "2e", 0.8036, 0.25, 0.2513], ["S", "2e", 0.918, 0.25, 0.5938]], "relaxed_in": "r²SCAN", "starting_structure": "a calculated one from the Materials Project"}, "ground_state": {"method": "r²SCAN", "program": "our DFT code", "energy_above_hull_meV_per_atom": 0, "magnetic_order_without_4f_moments": "none"}, "notes_on_the_results": {"notes": ["The least direct gap is only 1.33 eV in r²SCAN, whose gaps are usually too narrow, so the electronic permittivity and the figures that grow with it may be too large. In our tests r²SCAN's ε∞ was 7% above measurement in GaAs, but 29% in Cu₂O, whose band edge has d states.", "Of the 9.26 that the ions add to the mean permittivity, 1.82 comes from the vibration at 185 cm⁻¹ (kinetic energy 83% S and 14% Ho), 1.58 from that at 181 cm⁻¹ (82% S) and 1.50 from that at 186 cm⁻¹ (85% S and 10% Ho). The lowest vibration that adds 0.1 or more is at 118 cm⁻¹ (76% Ho and 15% Nd), and adds 0.16. The polar vibrations' mean frequency, weighted by what each adds and taken over inverse squares, is 189 cm⁻¹.", "The lowest optical vibration's kinetic energy is 79% Ho and 18% S, and the highest one's 95% S.", "The structure's symmetry forbids piezoelectricity."]}, "run_times": {"this_property": ["Our DFT code, r²SCAN DFPT Γ-point phonons, permittivity and Born charges with their ground state (20 atoms, 48 k-points, 336-point k-mesh for the field's response in a reduced basis): 22 min on 16 vCPUs (AMD EPYC)."]}}